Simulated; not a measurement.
{"formula": "BaCo6Ga12", "space_group": "R-3m", "property": "magnetic ground state among collinear orders", "method": {"name": "r²SCAN", "program": "dft", "known_error": "On metals of V to Ni other than oxides and halides in our tests, it told rightly whether a magnet has a net moment or is an antiferromagnet in 82 of 96, made strong magnets' net moments 14% too large on average, and gave moments to 13 of 22 that have no magnetic order. Its competing phases and elements may have used any of our builds. Put on one zero, their energies agreed within 0.13 meV per atom in nine of ten, but about one magnetic run in fifty ended in another state."}, "notes": ["The moments are spins alone, and a site's is that within a sphere whose radius is about 0.4 of its atom's shortest bond.", "r²SCAN puts the magnetic metals Cr, Fe and Co too low in energy beside many of their compounds, so one that has been made can seem unstable, most of all where that element is among its competing phases.", "Plain r²SCAN's moments in the antiferromagnetic metals that we tested were about right where the measured ones are large, but 1 to 2 μB too high where those are about 2 μB or less. Plain r²SCAN also gives moments, small or large, to many metals that have no magnetic order."], "caution": "Some of these results are doubtful; see the notes after them.", "structure": {"cell": {"a": 10.96, "c": 8.472}, "sites": [["Ba", "3a", 0, 0, 0], ["Co", "18h", 0.1383, 0.8617, 0.5924], ["Ga", "18g", 0.381, 0, 0.5], ["Ga", "18h", 0.0912, 0.9088, 0.3334]], "relaxed_in": "r²SCAN", "starting_structure": "a guess, made by putting other elements into a known structure and scaling its cell"}, "values": {"magnetic_order": "antiferromagnetic", "kind_of_order_is_decided_in_this_method": true, "net_moment_μB_per_formula_unit": 0.0, "site_moments_μB": {"Co": [0.79, -0.79]}, "list_of_orders": [{"order": "the ground state's order (spins opposed in all of the Co–Co pairs at 3.92 Å)", "energy_meV_per_magnetic_atom": -14.0}, {"order": "no moments", "energy_meV_per_magnetic_atom": 0}]}, "ground_state": {"method": "r²SCAN", "program": "dft", "energy_above_hull_meV_per_atom": 92}, "notes_on_the_results": {"notes": ["By their coarse meshes of k-points, the list's energies can be several meV off.", "Spins are parallel out to 3.06 Å, and opposed in all of the Co–Co pairs at 3.91 Å and in none at 4.22 Å. The spins form (001) layers 1.3 to 1.6 Å apart, two up and two down.", "This is the lowest state found from 12 collinear starts. The list's distances and energies, per Co, are from rougher runs with fewer k-points, on the structure relaxed from parallel spins. With the two compared states relaxed and with the full k-points, this state lies 15.0 meV per Co below the state without moments."]}}